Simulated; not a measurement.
{"formula": "Mg3BN3", "space_group": "P6_3/mmc", "property": "Raman spectrum", "method": {"name": "harmonic modes at Γ, from force constants, Born charges and Raman tensors by perturbation theory in r²SCAN, with Placzek's formula for a powder's areas at 532 nm and 300 K, off resonance", "program": "The DFT code, with our own scripts for the modes, their symmetries and their areas", "known_error": "In our tests on 40 insulators, half of 110 measured Raman lines were met within 1.4%, and nine in ten within 7%; the line of largest area was the one that is measured strongest in 8 of 10 crystals (whose spectra we took from memory), and no efficiency was set against a measured one."}, "notes": ["Strongest means of largest area. Widths aren't calculated, and a narrow line may stand taller.", "Only a few kinds of bond are examined in naming a mode's motion, so it may also stretch others.", "The remaining notes are on the crystal's structure and ground state.", "The gap in r²SCAN is typically 20 to 30% too narrow, by our tests."], "caution": "Some of these results are doubtful; see the notes after them.", "values": {"lines_allowed_by_symmetry": 8, "strongest_line_cm-1": 1072, "strongest_line_percent_of_area": 62, "strongest_line_efficiency_1e-9_per_cm_per_sr": 450, "total_efficiency_1e-9_per_cm_per_sr": 720, "lines": [{"frequency_cm-1": 53, "symmetry": "E2g", "area_percent_of_strongest": 2, "kinetic_energy_and_motion": "Mg 62%, N 38%"}, {"frequency_cm-1": 150, "symmetry": "E1g", "area_percent_of_strongest": "<1", "kinetic_energy_and_motion": "Mg 59%, N 41%"}, {"frequency_cm-1": 233, "symmetry": "E2g", "area_percent_of_strongest": 2, "kinetic_energy_and_motion": "Mg 62%, N 38%"}, {"frequency_cm-1": 411, "symmetry": "E1g", "area_percent_of_strongest": 5, "kinetic_energy_and_motion": "N 59%, Mg 41%; turns BN₂ groups"}, {"frequency_cm-1": 412, "symmetry": "E2g", "area_percent_of_strongest": 5, "kinetic_energy_and_motion": "N 58%, Mg 42%; turns BN₂ groups"}, {"frequency_cm-1": 427, "symmetry": "A1g", "area_percent_of_strongest": 38, "kinetic_energy_and_motion": "Mg 99%"}, {"frequency_cm-1": 575, "symmetry": "E2g", "area_percent_of_strongest": 8, "kinetic_energy_and_motion": "N 66%, Mg 34%; stretches Mg–N"}, {"frequency_cm-1": 1072, "symmetry": "A1g", "area_percent_of_strongest": 100, "kinetic_energy_and_motion": "N 99%; stretches B–N symmetrically"}], "optical_modes_by_where_symmetry_allows_them": {"Raman": "2A1g + 2E1g + 4E2g", "infrared": "4A2u + 4E1u", "neither Raman nor infrared": "4B1g + 3B2u + 3E2u"}, "mean_electronic_permittivity": 3.84}, "structure": {"cell": {"a": 3.535, "c": 16.006}, "sites": [["Mg", "2b", 0, 0, 0.25], ["Mg", "4f", "1/3", "2/3", 0.1227], ["B", "2a", 0, 0, 0], ["N", "2c", "1/3", "2/3", 0.25], ["N", "4e", 0, 0, 0.0837]], "relaxed_in": "r²SCAN", "starting_structure": "a measured one from the Crystallography Open Database"}, "ground_state": {"method": "r²SCAN", "program": "dft", "energy_above_hull_meV_per_atom": 16, "magnetic_order": "none"}, "notes_on_the_results": {"notes": ["In the vibration at 1072 cm⁻¹, with the largest move of an atom taken as 0.1 Å, the first-order changes of length include +0.10 Å for B–N (1.34 Å long) and −0.03 to +0.01 Å for Mg–N (2.04 to 2.13 Å long, and changing most at 2.13).", "With a least direct gap of only 1.83 eV in r²SCAN, the Raman strengths are rough, and in our test a gap of 1.2 eV gave ZnO the wrong strongest line. They grow fast as a gap narrows, so any error in the gap shows in them, and a laser of 2.33 eV that is near the real gap, or above it, gives other strengths, by resonance.", "Its harmonic spectrum, by frozen waves, has a mode of 67i cm⁻¹ at K, so the crystal may distort at 0 K, and all of this is for the undistorted structure.", "The remaining notes are on the crystal's structure and ground state.", "Only estimates put some other structures of this formula higher, so one may still be lower. They rest partly on a stored DFT result in the DFT code's r²SCAN+rVV10, shifted by a fit to the scale of the DFT code's r²SCAN, and partly on a structure that a learned potential relaxed, and DFT didn't."]}, "run_times": {"this_property": ["r²SCAN DFPT Γ-point phonons, permittivity and Born charges with their ground state (14 atoms, 128 k-points, further k-points of its own for the field's response): 18 s on 16 vCPUs (AMD EPYC).", "r²SCAN DFPT Raman tensors and χ⁽²⁾ with their ground state (14 atoms, 98 k-points, 162-point k-mesh for the density and further k-points of its own for the field's response): 78 s on 16 vCPUs (AMD EPYC).", "Together these used 26 vCPU-minutes."]}}